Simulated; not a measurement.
{"formula": "MgMnN2", "space_group": "R-3m", "property": "Bader charges", "method": {"name": "r²SCAN, with Bader's analysis of the density", "program": "our DFT code", "known_error": "In our tests on over 100 crystals, our DFT code's and VASP's mean charges of an element differed by 0.01 e in the median, and by about 0.3 e at most, in perchlorates, where our DFT code's match a calculation with all the electrons."}, "notes": ["A Bader charge is not an oxidation state: in a salt it's usually smaller, and in an alloy it also counts how the atoms share the space.", "Our own script averages the atoms' charges, and gives any maximum of the density on a bond between two like atoms of a non-metal or metalloid to those atoms.", "The remaining notes are on the crystal's structure and ground state.", "r²SCAN can choose the wrong magnetic order, or give one to a crystal that really has none."], "caution": "The crystal's structure or ground state is in some doubt; see the notes after the results.", "values": {"mean_charges_e": {"Mg": 1.72, "Mn": 1.68, "N": -1.7}, "mean_basin_volumes_Å3": {"Mg": 4.5, "Mn": 7.1, "N": 12.3}}, "structure": {"cell": {"a": 2.92, "c": 14.7}, "sites": [["Mg", "3a", 0, 0, 0], ["Mn", "3b", 0, 0, 0.5], ["N", "6c", 0, 0, 0.2413]], "relaxed_in": "r²SCAN", "starting_structure": "a calculated one from the Materials Project"}, "ground_state": {"method": "r²SCAN", "program": "our DFT code", "energy_above_hull_meV_per_atom": 0, "magnetic_order": "antiferromagnetic"}, "notes_on_the_results": {"notes": ["The remaining notes are on the crystal's structure and ground state.", "A non-collinear magnetic order, of which none was calculated, is likely to be lower.", "In its magnetic order, a distortion strains the crystal by up to 0.2% and shifts atoms by up to 0.02 Å, which is averaged out in the structure that is given.", "Without a U, the gap in r²SCAN of a compound with moments on an open d shell can be several times too narrow."]}, "run_times": {"this_property": ["Our DFT code, r²SCAN single point with Bader charges (16 atoms, 400 k-points, spin-polarised): 35 s on 16 vCPUs (AMD EPYC)."]}}